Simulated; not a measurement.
{"step": "CoO(Me-amd)* → CoO* + Me-amd*", "abbreviations": {"Me-amd": "N,N'-dimethylacetamidinate, C4H9N2"}, "face": "Co(0001)", "about": "Part of a network of reactions for the thermal atomic layer deposition of Co on itself. The slab was cut from the crystal at rev-vdW-DF2's lattice (a = 2.478, c = 4.003 Å), and is 6.0 Å thick, with its lowest 50% of atoms held. It's a magnet in rev-vdW-DF2, with up to 1.7 μB on an atom, and the learned potentials that proposed its structures take no spin. In rev-vdW-DF2's tests of this slab with Cl, CO and an adatom, a finer k-mesh than the energies' moved an energy of adsorption by up to 0.02 eV (1.2%), a wider cell (where the site was the same) by 0.01 eV (0.7%), and more held layers by 0.02 eV (0.9%), where the percentages are of those energies' mean size. r²SCAN+rVV10 makes the clean slab a stronger magnet than rev-vdW-DF2 does (1.80 μB an atom against 1.67), and can stand apart on it: counted from CH₄ and H₂, it puts a C atom 0.67 eV higher, against at most 0.13 on the pure metals without spin.", "method": "Plane-wave PAW DFT in our DFT code. rev-vdW-DF2 made the structures and vibrations, from starts that learned potentials proposed, and r²SCAN+rVV10, optB88-vdW and RPBE are single points on those structures. optB88-vdW is close kin to rev-vdW-DF2, so their agreement shows little, and RPBE has no dispersion, so it binds large fragments too weakly. A star marks what is adsorbed. Each fragment is alone in its cell on a clean face, where a film that grows is crowded and rough. Energies are electronic, with no zero-point energy unless they say so. The slab is Co64, with its lowest 32 atoms held, in a cell of 0.85 nm² by 22.5 Å, with a dipole correction. Its k-mesh is 2×2 shifted for structures and 3×3 shifted for energies, which are extrapolated from a Gaussian smearing of 0.2 eV. Each energy had a search for lower electronic states. rev-vdW-DF2's also tested for a magnet, and the other methods have spin only where it found one. Wavenumbers are with the slab held still, so by the reduced mass the stretch of a bond to one of its atoms is too low, by up to about half where that atom is much the lighter. Reactants and products are each at their lowest found, and apart, from runs that aren't among those timed here. Atoms count as bonded within 1.22 times the sum of their covalent radii plus 0.1 Å, and hollows of different stacking aren't told apart.", "search": "The learned potential PET-MAD began 32 scans, and refined the lowest, which it also tried at 24 other places. Another learned potential climbed from 32 copies of the lowest tops. DFT tried 3 of the lowest paths, and a lower one may exist. Moves between sites and conformers are taken to be faster than the step. One calculator jumped between all these structures, which is the likely cause of any warning on its trajectory's energy.", "known_errors": ["Against 15 barriers of small molecules on Ru, Rh, Ir and NiAl, derived from measurements (three are those of functionals that match molecular beams, one of them RPBE), the mean absolute error was 0.41 eV (46% of the mean size) in rev-vdW-DF2, 0.50 (55%) in r²SCAN+rVV10, 0.35 (39%) in optB88-vdW and 0.16 (18%) in RPBE. On average rev-vdW-DF2 put the 7 from the gas 0.56 eV (77%) too low, the 5 splittings on the surface 0.29 eV (31%) too low and the 3 recombinations 0.28 eV (22%) too high. In rev-vdW-DF2, 29 differences between them of over 0.2 eV (0.87 on average) were 58% off, and 86% had the right sign. So rev-vdW-DF2 missed our pass mark (0.2 eV and 25%, with differences under 50% off and 85% right in sign). RPBE met it. Trends between faces are barely tested. No measured case had a halogen, a precursor or a large ligand, or was on Mo or a silicide.", "In all 26 whole reactions that were checked against tabulated enthalpies (of metal halides, carbonyls and RuO₄), all four methods put the way from the gaseous precursor to the film too far uphill, by a mean 1.6 to 1.9 eV a molecule (47% to 57% of the mean size). Their spread doesn't show this error, and how it's shared among the steps is unknown.", "A random 162 steps were searched again on PET-MAD alone, about three times as hard and from another seed. In rev-vdW-DF2 its top was over 0.1 eV lower (about 14% of a typical barrier) in 24, and that much higher in 11. Only 10 of the lower ones were converged saddles that lead to the products, and those were at most 0.5 eV lower.", "As a test of the program alone, VASP made r²SCAN+rVV10 single points on the same structures for 1099 steps of smaller fragments without spin. Its barriers differed from our DFT code's by a mean 0.004 eV (0.6% of their mean size), and by at most 0.03."], "outcome": "The top is a saddle that was converged on DFT's forces, with a negative curvature along its mode. DFT relaxations from its two sides gave the structures before and after it. Those could stop at 0.05 eV/Å, so either may be a shelf and no true minimum.", "top_above_the_reactants_eV": {"rev-vdW-DF2": 0.74, "r²SCAN+rVV10": 0.9, "optB88-vdW": 0.8, "RPBE": 0.98, "range": "0.24 eV, 28% of their mean size (0.16 eV without RPBE)"}, "reaction_energy_eV": {"rev-vdW-DF2": 0.45, "r²SCAN+rVV10": 0.31, "optB88-vdW": 0.47, "RPBE": 0.32, "range": "0.16 eV, 41% of their mean size (0.16 eV without RPBE)", "signs": "agree"}, "rates": {"about": "By transition-state theory, at kT/h over the highest in free energy of the top and the two sides, with no tunnelling, diffusion or count of equivalent paths. Where two fragments meet, a constant is per site, and is to be multiplied by both coverages. The adsorbate's atoms vibrate harmonically on a rigid slab, with imaginary modes and those under 50 cm⁻¹ raised to that, which understates the entropy of what is loosely bound.", "°C": [200, 300, 400], "forward": {"rev-vdW-DF2_zero_point_change_to_the_top_eV": -0.03, "rev-vdW-DF2_prefactor_over_the_top_at_300_°C_per_s": "1.7e+12", "log10_rate_constant_per_s": {"rev-vdW-DF2": [4.6, 5.9, 6.9], "r²SCAN+rVV10": [2.9, 4.5, 5.7], "optB88-vdW": [4.0, 5.4, 6.4], "RPBE": [2.0, 3.8, 5.1], "range": [2.6, 2.1, 1.8], "range_without_RPBE": [1.7, 1.4, 1.2]}}, "backward": {"rev-vdW-DF2_zero_point_change_to_the_top_eV": -0.02, "rev-vdW-DF2_prefactor_over_the_top_at_300_°C_per_s": "4.0e+11", "log10_rate_constant_per_s": {"rev-vdW-DF2": [8.7, 9.2, 9.6], "r²SCAN+rVV10": [5.5, 6.6, 7.3], "optB88-vdW": [8.3, 8.9, 9.3], "RPBE": [4.8, 6.0, 6.9], "range": [3.9, 3.2, 2.7], "range_without_RPBE": [3.2, 2.6, 2.3]}}}, "in_rev-vdW-DF2": {"apart": {"CoO(Me-amd)*": "Co to 4 Co; N to 2 Co; O to 3 Co", "CoO*": "Co to 3 Co; O to 3 Co", "Me-amd*": "N to 2 Co; N to 1 Co"}, "along_the_path": {"before": {"eV_against_the_top_on_the_structures_mesh": -0.7, "parting_Co1–N6_Å": 1.86, "bonded": "Co to 4 Co; C to 1 Co; N to 2 Co; O to 3 Co"}, "top": {"eV_against_the_top_on_the_structures_mesh": 0.0, "parting_Co1–N6_Å": 2.77, "bonded": "Co to 3 Co; N to 2 Co (×2); C to 1 Co; O to 2 Co"}, "after": {"eV_against_the_top_on_the_structures_mesh": -0.12, "parting_Co1–N6_Å": 3.37, "bonded": "Co to 4 Co; N to 2 Co (×2); C to 1 Co; O to 3 Co"}}, "at_the_top": {"bonds_to_the_slab_Å": {"Co1–Co(s)": [2.21, 2.32, 2.35], "N6–Co(s)": [2.06, 2.09], "C7–Co(s)": [2.07], "N12–Co(s)": [1.96, 2.01], "O17–Co(s)": [1.92, 1.94]}, "own_bonds_Å": {"C2–N6": 1.48, "N6–C7": 1.39, "C7–C8": 1.51, "C7–N12": 1.41, "N12–C13": 1.48, "Co1–O17": 1.82}, "bader_charge_e": -1.25, "bader_charges_e": {"Co1": 0.42, "C2": 0.28, "N6": -1.04, "C7": 0.65, "C8": 0.02, "N12": -1.04, "C13": 0.31, "O17": -0.98}, "work_function_eV": {"clean": 5.21, "with_it": 3.75}, "d_band_centre_of_the_bonded_atoms_when_clean_eV": -1.39, "moment_of_the_cell_μB": {"clean": 106.89, "with_it": 107.82}, "largest_move_of_a_slab_atom_Å": 0.17, "wavenumbers_cm-1": "41 93 115 116 131 141 187 199 219 224 244 253 260 276 299 332 374 376 485 489 534 567 748 902 988 999 1039 1065 1072 1085 1117 1227 1263 1350 1380 1388 1402 1408 1420 1425 1432 1448 2879 2895 2908 2945 2957 2967 3001 3003 3035", "structure_Å": "Co1 0.00 0.00 1.76; C2 -2.40 -2.27 2.71; H3 -1.46 -2.78 2.45; H4 -2.35 -1.94 3.76; H5 -3.23 -2.99 2.60; N6 -2.55 -1.09 1.83; C7 -3.69 -0.32 2.04; C8 -4.69 -0.71 3.11; H9 -4.94 -1.77 3.05; H10 -4.29 -0.50 4.12; H11 -5.61 -0.14 2.97; N12 -3.66 1.03 1.63; C13 -3.75 2.01 2.73; H14 -3.65 3.03 2.32; H15 -4.72 1.96 3.26; H16 -2.93 1.85 3.45; O17 1.81 -0.05 1.57; Co(s) -0.12 1.25 -0.06; Co(s) 1.21 -1.09 0.06; Co(s) -1.34 -1.02 0.16; Co(s) -3.76 -1.11 0.12; Co(s) -4.96 1.13 0.10; Co(s) -2.53 1.24 0.04; Co(s) 2.40 1.14 0.15"}}, "doubts": ["Some of these results are doubtful; see the notes after them."], "notes_on_the_results": {"doubts": ["On a rigid slab the saddle has no imaginary mode, so its lowest one is left out of the rates."]}, "run_times": ["a search for a fragment's poses with the learned potential PET-MAD (81 atoms): 1,386 s on 16 vCPUs (Intel Xeon).", "a search for a step's saddles with the learned potential PET-MAD (81 atoms): 1,019 s on 16 vCPUs (Intel Xeon).", "rev-vdW-DF2 search for a saddle and its ends in our DFT code, with the learned potential PET-MAD choosing the steps, 2 runs (81 atoms): 692 to 2,222 s each on 16 vCPUs (AMD EPYC, Intel Xeon).", "rev-vdW-DF2 relaxation of a slab in our DFT code (64 atoms): 82 s on 16 vCPUs (Intel Xeon).", "rev-vdW-DF2 single point on a slab in our DFT code, with a search for lower electronic states, 3 runs (64 to 81 atoms): 138 to 294 s each on 16 vCPUs (AMD EPYC, Intel Xeon).", "r²SCAN+rVV10 single point on a slab in our DFT code, with a search for lower electronic states, 2 runs (64 to 81 atoms): 241 to 767 s each on 16 vCPUs (AMD EPYC, Intel Xeon).", "optB88-vdW single point on a slab in our DFT code, with a search for lower electronic states, 2 runs (64 to 81 atoms): 277 to 606 s each on 16 vCPUs (Intel Xeon).", "RPBE single point on a slab in our DFT code, with a search for lower electronic states, 2 runs (64 to 81 atoms): 124 to 529 s each on 16 vCPUs (AMD EPYC, Intel Xeon).", "searches for saddles and their ends with a learned potential, and not DFT (81 atoms): 33 s on one shared H100.", "rev-vdW-DF2 force constants of an adsorbate by finite differences in our DFT code, 3 runs (81 atoms): 759 to 3,573 s each on 16 vCPUs (AMD EPYC, Intel Xeon)."]}